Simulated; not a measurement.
{"material": "amorphous Ti₄₀Al₃₅C₂₅", "nominal_atomic_percent": {"Al": 35, "C": 25, "Ti": 40}, "how_its_cells_were_made": "The learned potential PET-MAD-S 1.6 cooled 6 melts of about 100 atoms (starting temperature 3000 to 3300 K) at 82 to 280 K/ps, with its pressure corrected to DFT's, to 45% of their starting temperature, and then to 300 K in a few ps. VASP, in r²SCAN at one k-point, without spin, then relaxed each glass's atoms and volume at 0 K. So fast a quench leaves more disorder than a real glass has, and the composition may really crystallise or unmix.", "cell": "Number 5 of 6. One cell's values scatter about the glass's.", "atoms_in_the_cell": {"Al": 34, "C": 24, "Ti": 39}, "structure": {"method": "A learned potential's quench, relaxed in r²SCAN by VASP.", "cubic_cell_side_angstrom": 11.037, "positions_angstrom": {"Al": [[6.21, 7.54, 1.49], [4.51, 7.48, 6.57], [8.48, 2.97, 10.23], [7.96, 1.98, 2.77], [6.07, 0.85, 4.15], [9.82, 10.72, 9.71], [10.8, 3.95, 9.16], [7.54, 1.18, 7.85], [0.57, 5.51, 4.4], [1.03, 10.35, 7.92], [6.97, 6.17, 3.71], [3.6, 2.9, 5.19], [8.39, 9.26, 7.91], [0.04, 8.16, 3.78], [5.88, 1.57, 1.2], [0.96, 7.47, 10.99], [8.31, 8.52, 3.51], [7.21, 7.76, 5.78], [6.92, 5.18, 10.25], [1.98, 1.4, 6.78], [9.83, 6.27, 7.33], [1.61, 6.37, 2.19], [2.87, 3.37, 8.18], [10.31, 1.22, 5.59], [3.45, 10.01, 6.24], [5.3, 8.14, 9.87], [1.3, 10.39, 4.67], [9.36, 1.09, 0.87], [2.68, 7.86, 4.45], [9.86, 6.53, 1.96], [1.34, 2.09, 4.3], [10.15, 9.4, 6.01], [1.33, 5.94, 8.53], [0.88, 1.68, 10.13]], "C": [[6.58, 2.85, 7.02], [8.44, 10.35, 0.21], [2.78, 0.07, 1.41], [7.89, 3.76, 3.72], [6.16, 4.95, 8.44], [0.39, 10.01, 2.92], [3.76, 9.38, 10.2], [3.2, 5.44, 1.46], [5.36, 10.57, 5.51], [9.57, 3.16, 6.07], [10.05, 7.72, 0.21], [5.64, 0.68, 8.51], [7.82, 5.94, 6.48], [1.48, 2.88, 0.8], [3.81, 3.76, 9.97], [5.44, 10.95, 2.59], [6.07, 5.45, 2.13], [4.36, 2.7, 1.94], [4.35, 8.24, 2.14], [4.24, 4.62, 4.5], [0.04, 0.18, 0.18], [6.83, 9.03, 9.13], [8.93, 7.37, 8.73], [2.84, 6.74, 7.46]], "Ti": [[2.11, 4.64, 10.88], [8.18, 4.03, 7.73], [9.67, 10.96, 3.55], [3.49, 7.37, 0.47], [6.73, 10.9, 10.1], [4.82, 4.41, 0.77], [2.93, 5.43, 5.88], [5.16, 1.34, 6.58], [2.18, 9.21, 2.26], [10.18, 1.78, 7.99], [5.69, 3.59, 3.41], [5.35, 9.16, 3.84], [8.17, 8.43, 10.58], [9.55, 5.97, 10.28], [10.28, 9.53, 1.18], [10.72, 8.29, 8.85], [7.81, 2.38, 5.42], [3.68, 0.95, 3.04], [7.94, 4.59, 1.73], [5.83, 4.73, 6.34], [7.73, 10.46, 5.55], [3.29, 1.99, 0.29], [7.03, 6.86, 8.21], [3.68, 0.17, 8.97], [0.42, 3.85, 6.43], [2.74, 8.34, 8.73], [1.85, 10.16, 10.79], [4.23, 5.62, 8.8], [5.62, 2.94, 9.02], [0.95, 0.94, 1.83], [7.38, 10.43, 1.96], [10.06, 3.23, 3.7], [5.81, 9.74, 7.48], [8.94, 5.07, 5.09], [4.32, 6.22, 3.08], [1.11, 7.64, 6.48], [2.62, 3.76, 2.61], [10.62, 3.74, 1.03], [4.56, 10.05, 0.99]]}}, "density": {"method": "The volume that VASP's r²SCAN gave after the learned potential's quench.", "known_error": "Against 31 measured amorphous metals it was 3% high on average, and its root-mean-square error in a change was 9%.", "g_per_cm3": 3.79}, "resistivity": {"method": "Calculated by the Kubo–Greenwood formula, in r²SCAN without spin, by our plane-wave PAW DFT code, at 500 eV on a shifted 3×3×3 mesh. The formula's delta function is broadened to a half-width of 0.1 eV at 1/e of its height. The conductivity is averaged over the axes. The structure is VASP's relaxed one, with no thermal motion, so the temperature enters only by the Fermi function. Spin–orbit coupling, localisation beyond the cell, and a real sample's impurities, voids and surfaces are left out.", "known_error": "It narrowly missed our bar on 93 measured amorphous metals with under 40% of Mn, Fe and Co. It was about 10% low on average, and the root-mean-square error of the logarithm was 26% (32% among films), against 53% for one constant. By a split made afterwards, the 71 that are based on transition metals give 21% against 28%, with 83% of clearly different pairs in the right order, where our bar is 85%. All ten that measure over 300 µΩ cm came out at 0.4 to 0.7 of that. Only one of the 93 held nitrogen, and none was a boride or phosphide of an early transition metal.", "at_300_k_microohm_cm": 215.0, "at_other_broadenings_microohm_cm": {"0.05 eV": 223.0, "0.2 eV": 217.0, "0.4 eV": 208.0}, "notes_on_the_results": {"cautions": ["The ten checked alloys that were calculated at over 200 µΩ cm came out at 0.5 to 1.4 of their measured values, and mostly too low."]}}, "density_of_states": {"method": "Our sums over the same levels, in r²SCAN without spin, by our plane-wave PAW DFT code, each broadened by exp(−x²/s²) with s = 0.15 eV, and counting both spins.", "known_error": "It wasn't checked against measurements. A measured Sommerfeld coefficient is larger than the bare one, by the electrons' coupling to vibrations and spins.", "at_the_fermi_level_per_ev_and_atom": 0.49}, "run_times": ["r²SCAN ground state and Kubo–Greenwood sums in our DFT code (97 atoms): 146 s on 16 vCPUs (AMD EPYC)."]}